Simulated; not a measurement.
{"formula": "BaSrSn", "space_group": "Pnma", "property": "lattice thermal conductivity", "of": {"temperature_K": 300}, "method": {"name": "the phonons' Boltzmann equation by relaxation times, with three-phonon and isotope scattering, and wave-like tunnelling between branches, on forces from r²SCAN", "program": "The DFT code and phono3py 4.13, with our own scripts for the force constants", "known_error": "In our tests near 300 K, some in PBEsol, crystals that were too anharmonic for this method or had imaginary modes came out at 0.3 to 4 times the measured value."}, "notes": ["Ba and Sr are ordered here on sites with like surroundings, over which a real sample may mix them at random. The conductivity is the ordered model's. Scattering by disorder is left out, so the disordered alloy's may be several times lower, above all where it mixes unlike masses.", "Wavevectors q are in the reciprocal axes of the conventional cell.", "The values leave out spin–orbit coupling."], "caution": "Some of these results are doubtful; see the notes after them.", "structure": {"cell": {"a": 8.239, "b": 5.645, "c": 10.618}, "sites": [["Ba", "4c", 0.1676, 0.25, 0.0782], ["Sr", "4c", 0.0168, 0.25, 0.6801], ["Sn", "4c", 0.2336, 0.25, 0.3985]], "relaxed_in": "r²SCAN", "starting_structure": "a calculated one from the Open Quantum Materials Database"}, "values": {"conductivity_W_per_m_K": null}, "ground_state": {"method": "r²SCAN", "program": "dft", "energy_above_hull_meV_per_atom": 73, "magnetic_order": "none"}, "notes_on_the_results": {"notes": ["The conductivity isn't settled, since the fitted force constants give imaginary phonons, among them one of 3i cm⁻¹ at q = (1/2, 1/3, 0) (in the Brillouin zone of Pnma), with 49% of its kinetic energy on Ba, 29% on Sn and 22% on Sr, which may be the fit's error or a real instability.", "With the imaginary modes simply left out, phono3py gives 0.91 W/(m K) at 300 K, as a mean over directions, with principal values from 0.81 to 0.99. That is by relaxation times and tunnelling, and without four-phonon scattering. It may be far off, and counts as no value. In our test in DFT, five real crystals with modes of up to 110i cm⁻¹ came out at 0.3 to 1.9 times their measured conductivities.", "A separate calculation of its harmonic spectrum, by frozen waves, found no imaginary mode at its own wavevectors.", "The remaining notes are on the crystal's structure and ground state.", "The crystal lies 73 meV per atom above another structure of this formula, one built by analogy with a form of BaCaSn, in space group Pnma too but with its atoms arranged differently.", "In r²SCAN, a gap as narrow as this crystal's is often half the real one, or less."]}, "run_times": {"this_property": ["Drawing of randomly displaced supercells: 1 s on 4 vCPUs (AMD EPYC).", "r²SCAN single point, 122 runs: from 14 s (36 atoms, 12 k-points) to 6.8 min (60 atoms, 40 k-points) on 16 vCPUs, summing to 2.0 h.", "r²SCAN DFPT permittivity and Born charges with their ground state (12 atoms, 90 k-points, further k-points of its own for the field's response): 2.4 min on 16 vCPUs (Intel Xeon).", "phono3py, harmonic phonons, after a fit of force constants to given forces (12 atoms, 693 q-points): 39 s on 16 vCPUs (Intel Xeon).", "phono3py, phonon Boltzmann transport by relaxation times with three-phonon scattering, after a fit of force constants to given forces (12 atoms, 693 q-points): 1.8 min on 16 vCPUs (Intel Xeon).", "Together these used 33 vCPU-hours."]}}